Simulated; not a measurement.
{"formula": "Na3Sn2ClF6", "space_group": "R-3c", "property": "relaxed structure and ground state", "method": {"name": "r²SCAN0", "program": "dft", "in_general": "The crystal is relaxed with density functional theory in a plane-wave PAW code, using r²SCAN0, a hybrid of r²SCAN with a quarter of exact exchange, with spin. DFT starts from a learned potential's guess (PET-MAD or PET-OMat) where that lies near the starting structure, and from the starting structure too where the guess goes far. A few collinear magnetic orders are tried wherever a moment survives, and the relaxation keeps the starting symmetry unless such an order lowers it. All this is at 0 K, for perfectly ordered crystals, without zero-point energy, spin–orbit coupling, a Hubbard U or long-range dispersion forces. Here r²SCAN relaxes each crystal first and searches its magnetic orders. r²SCAN0 then relaxes it again on a coarser k-mesh, and its energy is corrected to the usual mesh by the change that r²SCAN shows between the two. In HSE06, where we tested it, that leaves an error of about 2 meV per atom in an insulator, and up to 20 in a metal. Where both functionals give a crystal no moments and a gap of over 0.15 eV, and r²SCAN shows that the coarser mesh displaces its structure, that is corrected in the same way."}, "structure": {"cell": {"a": 5.696, "c": 42.955}, "sites": [["Na", "6b", 0, 0, 0], ["Na", "12c", 0, 0, 0.1844], ["Sn", "12c", 0, 0, 0.1085], ["Cl", "6a", 0, 0, 0.25], ["F", "36f", 0.0451, 0.4187, 0.307]], "relaxed_in": "r²SCAN0", "starting_structure": "a calculated one from the Materials Cloud three-dimensional crystals database, as copied in the data set Massive Atomic Diversity", "before_relaxation": {"space_group": "R-3c", "cell": {"a": 5.726, "c": 43.025}, "sites": [["Na", "6b", 0, 0, 0], ["Na", "12c", 0, 0, 0.1845], ["Sn", "12c", 0, 0, 0.1072], ["Cl", "6a", 0, 0, 0.25], ["F", "36f", 0.0418, 0.4178, 0.3062]]}}, "values": {"volume_Å3_per_atom": 16.76, "density_g_per_cm3": 3.76, "formation_energy_eV_per_atom": -2.604, "band_gap_eV": 5.22, "least_direct_gap_eV": 5.47, "magnetic_order": "none"}, "notes_on_the_results": {"notes": ["Relaxed Na₃Sn₂ClF₆: space group R-3c, 24 atoms in the primitive cell, 16.76 Å³ per atom, 3.76 g/cm³", "Neighbours: Na1 has 6 F at 2.26 Å [NaF₆ octahedron, angles 83 to 97°]. Na2 has 6 F (3 at 2.30 and 3 at 2.44 Å) and 1 Cl at 2.82 Å. Sn has 3 F at 2.06 Å [SnF₃ trigonal pyramid]. Cl has 2 Na at 2.82 Å (180° apart). F has 1 Sn at 2.06 Å and 3 Na (1 at 2.26, 1 at 2.30 and 1 at 2.44 Å). The shortest Na–Sn distance is 3.26 Å, Na–Na 3.38 Å and Sn–Sn 3.93 Å.", "Formation energy: −2.604 eV per atom, from bcc Na (space group Im-3m), grey Sn (space group Fd-3m), Cl₂ molecules and F₂ molecules.", "Magnetism: no moments.", "r²SCAN had relaxed the crystal to 16.93 Å³ per atom.", "Band gap (r²SCAN0): 5.22 eV, indirect, from the zone-boundary point k = (0, 0.5, 1) to a point near k = (0.33, 0.33, 0). The least direct gap is 5.47 eV, at a point near k = (0.28, 0.36, 1). On this structure r²SCAN's gap is 3.68 eV, and its least direct gap is 3.91 eV. Here k is in the reciprocal axes of the conventional cell."]}, "run_times": {"this_calculation": ["The learned potential PET-MAD, first guess at the structure, which DFT may not use (24 atoms): 10 s on 4 vCPUs (Intel Xeon).", "r²SCAN single point, 4 runs (24 atoms): from 5 s (16 k-points) to 14 s (32 k-points, spin-polarised) on 4 vCPUs (AMD EPYC), summing to 43 s.", "r²SCAN relaxation (24 atoms, 32 k-points, 4 steps): 5 s on 16 vCPUs (AMD EPYC).", "r²SCAN0 relaxation (24 atoms, 16 k-points, 5 steps): 56 s on 16 vCPUs (AMD EPYC).", "r²SCAN single point with band energies, 3 runs (24 atoms, 32 k-points): from 6 s (bands at 41 k-points) to 13 s (bands at 46 k-points) on 16 vCPUs, summing to 26 s.", "r²SCAN0 single point with band energies (24 atoms, 16 k-points, bands at 3 k-points): 31 s on 16 vCPUs (AMD EPYC).", "Together these used 35 vCPU-minutes."]}}